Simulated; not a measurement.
{"material": "amorphous Al₀.₉Hf₀.₁O₁.₅₅ on GaAs", "family": "amorphous insulators on silicon, germanium and other cubic channels", "design": {"channel": "GaAs", "host": "Al", "guest": "Hf", "share": 0.1, "nitrogen": 0}, "what": "one periodic stack of amorphous Al₀.₉Hf₀.₁O₁.₅₅ and GaAs(001), with two interfaces", "formula": "Al54Ga48Hf6As40O105", "method": "A stack is periodic, with two abrupt interfaces on GaAs(001), and has no native oxide, interlayer, hydrogen or fixed charge. Both of the channel's faces end in Ga. The insulator has just enough extra anions to take the electrons of the faces' cut bonds. The insulator was melted and quenched between the faces by the learned potential PET-MAD, with every mass set to 25 u, under restraints that keep the channel whole, its back bonds free of anions, the anions apart and the film unpolarised. Then r²SCAN relaxed it for up to about eight steps at one k-point, with the channel's inner planes held, and lined up the two sides by the potentials at their atoms. The insulator's edges are medians over 6 cells of the glass alone, which PET-MAD quenched and r²SCAN relaxed. They are from PBE0 with 1/ε∞ of exact exchange, in one snapshot of PET-MAD's zero-point and 300 K vibrations. The channel's edges are HSE06's at r²SCAN's lattice, with the valence edge raised as spin–orbit coupling raises r²SCAN's. The code is our DFT code, but for the channel's lattice and spin–orbit shift and the glass's ε∞, which are VASP's.", "check_against_measurements": {"summary": "This method failed its check, against internal photoemission from one group on 12 channels and photoemission from seven groups on silicon. Between channels, a change in the insulator's conduction edge over the channel's valence edge was 0.68 eV off (root mean square), where 0.5 was allowed and predicting no change gives 0.70. A change of insulator was 0.69 eV off for electrons, against 0.64, and 0.87 for holes, against 0.92. Without silica, both were about twice as far off as predicting no change. Against internal photoemission, the conduction edges of insulators other than silica lay 0.5 eV too low on silicon, on average, and 0.5 eV too high on germanium. Barriers for holes were 0.7 eV too high on average, and Al₂O₃'s and HfO₂'s on silicon 0.9 to 2.3 eV too high. Nine of the alloy channels weren't compared, SiGe among them. The channel's gap, which the barrier for electrons subtracts, is unchecked, as are the density, the permittivity and the bonds.", "properties": {}}, "caveats": ["The potential feels no long-range field, and it sets where the ions near the interface end up, and so the interface's dipole. Melting eight pairs again in r²SCAN moved their mean barriers by up to 0.7 eV, and the standard errors leave that out.", "A stack has a gap if r²SCAN gives it over 0.3 eV at its one k-point. The others are averaged in, and the mean is unsound if they are the majority.", "By our own rule, a cell is partly crystallised if its cations' strongest Bragg peak is over half a perfect crystal's. Glassy ones have 0.15 to 0.4 of it, and some lie between.", "The hybrid's gaps of these glasses can miss those of real films by about 2 eV either way. Silica's is 9.9 eV against a measured 8.9 (Afanas'ev and Stesmans, 2000)."], "against_photoemission": "This very pair wasn't compared. In the check's Al₂O₃ on GaAs, the insulator's conduction edge over the channel's valence edge is 0.12 eV below one group's measured value, and the barrier for holes is 1.19 eV above what follows from that group's gap of the insulator. This design may miss by another amount.", "this_stack": {"electron_barrier_ev": 2.508, "hole_barrier_ev": 3.367, "r2scan_gap_at_one_k_point_ev": 1.336}, "mean_of_all_stacks": {"electron_barrier_ev": 2.441, "hole_barrier_ev": 3.434, "percent_with_a_gap": 100.0}, "partly_crystallised": false, "strongest_bragg_peak_of_the_cations": 0.175, "mean_atom_of_the_channel_faces": {"bonds_to_insulator_anions": 2.0, "bonds_to_insulator_cations": 0.188, "bonds_along_the_face": 0.0, "share_with_under_four_bonds": 0.062}, "largest_force_left_ev_angstrom": 0.049, "quench_ps": 14.1, "structure_from_learned_potential": {"lattice_angstrom": [[11.336, 0.0, 0.0], [0.0, 11.336, 0.0], [0.0, 0.0, 31.361]], "sites_fractional": [["Ga", 0.9834, 0.9617, 0.4632], ["Ga", 0.2656, 0.2782, 0.4369], ["Ga", 0.9692, 0.4561, 0.4522], ["Ga", 0.3063, 0.8439, 0.4658], ["Ga", 0.5394, 0.0289, 0.4493], ["Ga", 0.7485, 0.2394, 0.4501], ["Ga", 0.4928, 0.5043, 0.439], ["Ga", 0.7516, 0.7517, 0.4509], ["As", 0.1137, 0.3815, 0.4004], ["As", 0.3858, 0.1277, 0.4051], ["As", 0.1351, 0.882, 0.4145], ["As", 0.3729, 0.6586, 0.4105], ["As", 0.6316, 0.3737, 0.4048], ["As", 0.8844, 0.1134, 0.4105], ["As", 0.6313, 0.8774, 0.4051], ["As", 0.8753, 0.6171, 0.4101], ["Ga", 0.9952, 0.243, 0.3608], ["Ga", 0.2505, 0.0022, 0.3624], ["Ga", 0.0063, 0.7481, 0.3651], ["Ga", 0.2539, 0.5156, 0.363], ["Ga", 0.5037, 0.254, 0.3595], ["Ga", 0.7569, 0.003, 0.3617], ["Ga", 0.502, 0.7556, 0.3608], ["Ga", 0.7535, 0.5017, 0.3608], ["As", 0.125, 0.125, 0.3163], ["As", 0.375, 0.375, 0.3163], ["As", 0.125, 0.625, 0.3163], ["As", 0.375, 0.875, 0.3163], ["As", 0.625, 0.125, 0.3163], ["As", 0.875, 0.375, 0.3163], ["As", 0.625, 0.625, 0.3163], ["As", 0.875, 0.875, 0.3163], ["Ga", 0.0, 0.0, 0.2711], ["Ga", 0.25, 0.25, 0.2711], ["Ga", 0.0, 0.5, 0.2711], ["Ga", 0.25, 0.75, 0.2711], ["Ga", 0.5, 0.0, 0.2711], ["Ga", 0.75, 0.25, 0.2711], ["Ga", 0.5, 0.5, 0.2711], ["Ga", 0.75, 0.75, 0.2711], ["As", 0.125, 0.375, 0.2259], ["As", 0.375, 0.125, 0.2259], ["As", 0.125, 0.875, 0.2259], ["As", 0.375, 0.625, 0.2259], ["As", 0.625, 0.375, 0.2259], ["As", 0.875, 0.125, 0.2259], ["As", 0.625, 0.875, 0.2259], ["As", 0.875, 0.625, 0.2259], ["Ga", 0.0, 0.25, 0.1807], ["Ga", 0.25, 0.0, 0.1807], ["Ga", 0.0, 0.75, 0.1807], ["Ga", 0.25, 0.5, 0.1807], ["Ga", 0.5, 0.25, 0.1807], ["Ga", 0.75, 0.0, 0.1807], ["Ga", 0.5, 0.75, 0.1807], ["Ga", 0.75, 0.5, 0.1807], ["As", 0.125, 0.125, 0.1356], ["As", 0.375, 0.375, 0.1356], ["As", 0.125, 0.625, 0.1356], ["As", 0.375, 0.875, 0.1356], ["As", 0.625, 0.125, 0.1356], ["As", 0.875, 0.375, 0.1356], ["As", 0.625, 0.625, 0.1356], ["As", 0.875, 0.875, 0.1356], ["Ga", 0.0093, 0.9921, 0.0892], ["Ga", 0.2552, 0.2493, 0.0878], ["Ga", 0.9964, 0.5044, 0.0909], ["Ga", 0.2443, 0.757, 0.0911], ["Ga", 0.4949, 0.008, 0.0914], ["Ga", 0.7554, 0.2419, 0.0898], ["Ga", 0.4928, 0.5045, 0.0901], ["Ga", 0.7518, 0.7512, 0.0892], ["As", 0.1228, 0.3859, 0.0465], ["As", 0.391, 0.1312, 0.0399], ["As", 0.1197, 0.8627, 0.0416], ["As", 0.373, 0.6386, 0.0472], ["As", 0.6208, 0.37, 0.0463], ["As", 0.8814, 0.1128, 0.0441], ["As", 0.6298, 0.8913, 0.048], ["As", 0.8786, 0.6321, 0.0386], ["Ga", 0.9874, 0.2694, 0.0058], ["Ga", 0.2739, 0.9773, 0.0054], ["Ga", 0.9821, 0.7303, 0.9751], ["Ga", 0.2236, 0.5376, 0.0036], ["Ga", 0.5555, 0.2346, 0.991], ["Ga", 0.7351, 0.009, 0.9944], ["Ga", 0.4924, 0.7809, 0.0073], ["Ga", 0.7741, 0.4638, 0.0077], ["O", 0.2861, 0.2384, 0.6378], ["O", 0.6643, 0.6946, 0.8783], ["O", 0.9278, 0.1828, 0.7388], ["Al", 0.6859, 0.1031, 0.5384], ["O", 0.0184, 0.3234, 0.6636], ["Al", 0.9357, 0.0422, 0.7696], ["Al", 0.6251, 0.3049, 0.659], ["Al", 0.8708, 0.9355, 0.9108], ["O", 0.091, 0.9015, 0.705], ["O", 0.0122, 0.4654, 0.7652], ["Al", 0.373, 0.9257, 0.625], ["O", 0.1448, 0.1608, 0.6973], ["O", 0.7128, 0.2687, 0.5402], ["Al", 0.5009, 0.9242, 0.5389], ["O", 0.9977, 0.2222, 0.5509], ["Al", 0.5715, 0.3025, 0.8346], ["O", 0.759, 0.8995, 0.949], ["O", 0.9146, 0.8947, 0.5552], ["Al", 0.2945, 0.1147, 0.674], ["Al", 0.4001, 0.7935, 0.9282], ["Hf", 0.4128, 0.1799, 0.5857], ["O", 0.009, 0.4775, 0.5083], ["O", 0.222, 0.582, 0.7458], ["O", 0.8797, 0.8385, 0.8637], ["O", 0.3267, 0.8452, 0.7615], ["Al", 0.248, 0.7268, 0.554], ["O", 0.558, 0.7585, 0.9534], ["Al", 0.5586, 0.0405, 0.8562], ["Al", 0.1356, 0.1541, 0.9266], ["Al", 0.3145, 0.5358, 0.843], ["O", 0.8048, 0.7895, 0.6865], ["Hf", 0.3409, 0.4285, 0.5152], ["Al", 0.9921, 0.1813, 0.6864], ["O", 0.6575, 0.1196, 0.4782], ["O", 0.6714, 0.9332, 0.8627], ["Al", 0.1821, 0.4359, 0.761], ["O", 0.1072, 0.0435, 0.8841], ["O", 0.0672, 0.6899, 0.8819], ["Al", 0.6062, 0.3738, 0.5659], ["O", 0.4732, 0.7678, 0.5424], ["O", 0.8237, 0.6513, 0.7621], ["O", 0.8495, 0.6892, 0.9348], ["Al", 0.5564, 0.5495, 0.6336], ["O", 0.5473, 0.5308, 0.5757], ["O", 0.4549, 0.3206, 0.5428], ["O", 0.4974, 0.5353, 0.4969], ["O", 0.4459, 0.0707, 0.6444], ["Al", 0.2007, 0.6483, 0.9177], ["Al", 0.7943, 0.913, 0.8208], ["O", 0.6796, 0.9622, 0.6484], ["O", 0.0059, 0.8095, 0.6339], ["O", 0.2306, 0.8518, 0.5196], ["O", 0.0883, 0.0479, 0.7829], ["O", 0.06, 0.7259, 0.7885], ["Al", 0.8111, 0.1741, 0.8543], ["Al", 0.837, 0.2223, 0.9395], ["O", 0.5395, 0.2351, 0.6975], ["O", 0.8582, 0.0616, 0.819], ["O", 0.1891, 0.0338, 0.9584], ["Al", 0.1703, 0.0355, 0.8321], ["Al", 0.1388, 0.9241, 0.9224], ["O", 0.4585, 0.5374, 0.8609], ["O", 0.6628, 0.4282, 0.8434], ["Al", 0.7842, 0.8234, 0.5326], ["O", 0.863, 0.9074, 0.7644], ["O", 0.4356, 0.9435, 0.4846], ["O", 0.4473, 0.8243, 0.8753], ["O", 0.2113, 0.887, 0.8345], ["O", 0.8352, 0.7025, 0.5723], ["Al", 0.6046, 0.5472, 0.8769], ["Al", 0.4816, 0.1687, 0.7431], ["O", 0.3183, 0.4331, 0.9782], ["Al", 0.1078, 0.5234, 0.5507], ["O", 0.946, 0.0608, 0.6544], ["O", 0.2979, 0.7753, 0.6036], ["O", 0.4872, 0.7449, 0.8046], ["O", 0.2508, 0.1481, 0.5531], ["Hf", 0.4094, 0.4715, 0.9277], ["O", 0.8738, 0.5512, 0.8572], ["O", 0.4779, 0.2893, 0.9453], ["Al", 0.1869, 0.3306, 0.6667], ["O", 0.3656, 0.9759, 0.5719], ["O", 0.6976, 0.1565, 0.9691], ["Al", 0.9699, 0.0461, 0.5582], ["Al", 0.5568, 0.6434, 0.5312], ["O", 0.2514, 0.2338, 0.9091], ["Al", 0.356, 0.8111, 0.826], ["O", 0.2458, 0.9784, 0.6523], ["Al", 0.9092, 0.6822, 0.8809], ["O", 0.6129, 0.7907, 0.7187], ["O", 0.6906, 0.7051, 0.5051], ["O", 0.6821, 0.8291, 0.795], ["O", 0.8164, 0.0856, 0.5763], ["Al", 0.0836, 0.9449, 0.6494], ["O", 0.0276, 0.6663, 0.7114], ["O", 0.3566, 0.6445, 0.9396], ["O", 0.4864, 0.9862, 0.81], ["O", 0.8158, 0.3014, 0.892], ["O", 0.462, 0.0716, 0.8966], ["Hf", 0.1728, 0.7726, 0.7345], ["O", 0.4776, 0.8269, 0.6498], ["O", 0.6542, 0.4524, 0.6571], ["O", 0.4817, 0.2631, 0.7882], ["Al", 0.5881, 0.0793, 0.6743], ["Al", 0.1488, 0.258, 0.5401], ["O", 0.2027, 0.3943, 0.5605], ["O", 0.2443, 0.5105, 0.8922], ["O", 0.8543, 0.3479, 0.9791], ["O", 0.2602, 0.7068, 0.6838], ["Al", 0.7641, 0.7835, 0.7446], ["O", 0.3688, 0.4011, 0.4513], ["O", 0.9921, 0.4554, 0.5846], ["O", 0.2143, 0.2981, 0.4915], ["O", 0.8592, 0.8541, 0.4785], ["Al", 0.9691, 0.6177, 0.7609], ["O", 0.6516, 0.1729, 0.8451], ["Al", 0.2644, 0.5465, 0.6915], ["O", 0.1623, 0.4888, 0.6504], ["Hf", 0.5055, 0.8754, 0.7597], ["O", 0.5554, 0.0334, 0.7279], ["Al", 0.6995, 0.7553, 0.9317], ["O", 0.0043, 0.2083, 0.9501], ["O", 0.3838, 0.8784, 0.9783], ["O", 0.414, 0.5673, 0.6559], ["O", 0.7189, 0.1765, 0.6574], ["O", 0.5375, 0.0884, 0.555], ["O", 0.6673, 0.9309, 0.5352], ["O", 0.0952, 0.994, 0.5904], ["O", 0.9978, 0.8774, 0.9404], ["O", 0.5851, 0.5064, 0.93], ["Al", 0.6518, 0.8073, 0.6639], ["Al", 0.9705, 0.3136, 0.7731], ["Al", 0.2084, 0.9945, 0.5492], ["O", 0.2652, 0.1481, 0.8127], ["Al", 0.9346, 0.7204, 0.6729], ["O", 0.1166, 0.6289, 0.9667], ["O", 0.8493, 0.0888, 0.9035], ["O", 0.5497, 0.2881, 0.6102], ["Al", 0.82, 0.4132, 0.8525], ["Al", 0.5888, 0.7994, 0.8442], ["O", 0.2362, 0.8093, 0.9162], ["Hf", 0.8808, 0.3623, 0.5423], ["Al", 0.4004, 0.2036, 0.9084], ["Al", 0.7976, 0.0607, 0.6323], ["O", 0.8536, 0.3484, 0.4761], ["O", 0.0928, 0.6804, 0.564], ["Al", 0.0097, 0.4692, 0.6396], ["O", 0.2804, 0.4184, 0.8073], ["O", 0.7568, 0.4585, 0.5756], ["O", 0.0609, 0.0294, 0.5096], ["O", 0.6569, 0.6729, 0.6308], ["Al", 0.3434, 0.2794, 0.8192], ["O", 0.2689, 0.6779, 0.8313], ["O", 0.4357, 0.3029, 0.8643], ["O", 0.2587, 0.3907, 0.7117], ["O", 0.2607, 0.5871, 0.5287], ["Al", 0.1322, 0.7486, 0.8359], ["Al", 0.9755, 0.771, 0.5809], ["O", 0.1234, 0.2853, 0.7701], ["Al", 0.1912, 0.1497, 0.7559], ["O", 0.8737, 0.3015, 0.8165], ["Al", 0.371, 0.7136, 0.6467], ["Al", 0.7815, 0.5903, 0.6074], ["O", 0.9006, 0.5813, 0.6459], ["O", 0.3341, 0.1311, 0.7301]]}, "structure_after_r2scan": {"lattice_angstrom": [[11.336, 0.0, 0.0], [0.0, 11.336, 0.0], [0.0, 0.0, 31.361]], "sites_fractional": [["Ga", 0.9815, 0.9539, 0.4632], ["Ga", 0.2627, 0.273, 0.4372], ["Ga", 0.9638, 0.4496, 0.453], ["Ga", 0.305, 0.8336, 0.4663], ["Ga", 0.5365, 0.0209, 0.4502], ["Ga", 0.7427, 0.2347, 0.4504], ["Ga", 0.4884, 0.4992, 0.4406], ["Ga", 0.7497, 0.7451, 0.4501], ["As", 0.1108, 0.3777, 0.4011], ["As", 0.3847, 0.1231, 0.4061], ["As", 0.135, 0.8768, 0.4144], ["As", 0.3717, 0.6549, 0.4108], ["As", 0.6281, 0.3715, 0.4054], ["As", 0.8822, 0.11, 0.4114], ["As", 0.6305, 0.874, 0.405], ["As", 0.8747, 0.6121, 0.4099], ["Ga", 0.9924, 0.2401, 0.3611], ["Ga", 0.2489, 0.9999, 0.3628], ["Ga", 0.0052, 0.7464, 0.3652], ["Ga", 0.2507, 0.5117, 0.3635], ["Ga", 0.5011, 0.2513, 0.36], ["Ga", 0.7556, 0.0015, 0.3619], ["Ga", 0.5005, 0.7538, 0.3609], ["Ga", 0.751, 0.4989, 0.3609], ["As", 0.125, 0.125, 0.3163], ["As", 0.375, 0.375, 0.3163], ["As", 0.125, 0.625, 0.3163], ["As", 0.375, 0.875, 0.3163], ["As", 0.625, 0.125, 0.3163], ["As", 0.875, 0.375, 0.3163], ["As", 0.625, 0.625, 0.3163], ["As", 0.875, 0.875, 0.3163], ["Ga", 0.0, 0.0, 0.2711], ["Ga", 0.25, 0.25, 0.2711], ["Ga", 0.0, 0.5, 0.2711], ["Ga", 0.25, 0.75, 0.2711], ["Ga", 0.5, 0.0, 0.2711], ["Ga", 0.75, 0.25, 0.2711], ["Ga", 0.5, 0.5, 0.2711], ["Ga", 0.75, 0.75, 0.2711], ["As", 0.125, 0.375, 0.2259], ["As", 0.375, 0.125, 0.2259], ["As", 0.125, 0.875, 0.2259], ["As", 0.375, 0.625, 0.2259], ["As", 0.625, 0.375, 0.2259], ["As", 0.875, 0.125, 0.2259], ["As", 0.625, 0.875, 0.2259], ["As", 0.875, 0.625, 0.2259], ["Ga", 0.0, 0.25, 0.1807], ["Ga", 0.25, 0.0, 0.1807], ["Ga", 0.0, 0.75, 0.1807], ["Ga", 0.25, 0.5, 0.1807], ["Ga", 0.5, 0.25, 0.1807], ["Ga", 0.75, 0.0, 0.1807], ["Ga", 0.5, 0.75, 0.1807], ["Ga", 0.75, 0.5, 0.1807], ["As", 0.125, 0.125, 0.1356], ["As", 0.375, 0.375, 0.1356], ["As", 0.125, 0.625, 0.1356], ["As", 0.375, 0.875, 0.1356], ["As", 0.625, 0.125, 0.1356], ["As", 0.875, 0.375, 0.1356], ["As", 0.625, 0.625, 0.1356], ["As", 0.875, 0.875, 0.1356], ["Ga", 0.0088, 0.9913, 0.0891], ["Ga", 0.2544, 0.2488, 0.0875], ["Ga", 0.9951, 0.504, 0.0905], ["Ga", 0.2445, 0.7554, 0.0913], ["Ga", 0.4946, 0.0072, 0.0913], ["Ga", 0.754, 0.2425, 0.0895], ["Ga", 0.4942, 0.5021, 0.0901], ["Ga", 0.7523, 0.7495, 0.0893], ["As", 0.1195, 0.3817, 0.0465], ["As", 0.3874, 0.1267, 0.0393], ["As", 0.1156, 0.8573, 0.042], ["As", 0.3711, 0.6334, 0.0479], ["As", 0.6172, 0.3657, 0.0455], ["As", 0.8777, 0.1098, 0.0444], ["As", 0.6281, 0.8866, 0.0485], ["As", 0.8733, 0.626, 0.0382], ["Ga", 0.9835, 0.2655, 0.0058], ["Ga", 0.2708, 0.969, 0.0059], ["Ga", 0.9791, 0.7201, 0.9759], ["Ga", 0.223, 0.5316, 0.0041], ["Ga", 0.5518, 0.2251, 0.9916], ["Ga", 0.7325, 0.0007, 0.9945], ["Ga", 0.4905, 0.774, 0.0084], ["Ga", 0.7671, 0.4589, 0.0049], ["O", 0.2796, 0.2237, 0.6384], ["O", 0.6582, 0.6807, 0.8795], ["O", 0.9207, 0.1684, 0.7399], ["Al", 0.6817, 0.0943, 0.5387], ["O", 0.0092, 0.3103, 0.6648], ["Al", 0.9281, 0.027, 0.7705], ["Al", 0.6163, 0.2895, 0.6604], ["Al", 0.8671, 0.9227, 0.9116], ["O", 0.0844, 0.8858, 0.7053], ["O", 0.0074, 0.4508, 0.7665], ["Al", 0.3663, 0.9114, 0.6248], ["O", 0.1374, 0.1485, 0.6974], ["O", 0.7073, 0.2591, 0.5411], ["Al", 0.5003, 0.9163, 0.5397], ["O", 0.992, 0.2112, 0.5504], ["Al", 0.566, 0.2868, 0.8348], ["O", 0.7555, 0.8876, 0.9501], ["O", 0.9103, 0.8845, 0.5547], ["Al", 0.2889, 0.0996, 0.6742], ["Al", 0.3953, 0.7817, 0.9297], ["Hf", 0.4058, 0.1678, 0.5862], ["O", 0.0023, 0.469, 0.5093], ["O", 0.2175, 0.5669, 0.7463], ["O", 0.8738, 0.824, 0.865], ["O", 0.3192, 0.8276, 0.7622], ["Al", 0.2338, 0.7162, 0.5548], ["O", 0.5544, 0.7475, 0.9548], ["Al", 0.5521, 0.0251, 0.8572], ["Al", 0.1308, 0.1427, 0.9272], ["Al", 0.31, 0.5204, 0.8448], ["O", 0.7986, 0.7761, 0.6878], ["Hf", 0.3357, 0.4197, 0.5163], ["Al", 0.9839, 0.1677, 0.6871], ["O", 0.6528, 0.1146, 0.4785], ["O", 0.6649, 0.9181, 0.8638], ["Al", 0.1767, 0.4212, 0.762], ["O", 0.1032, 0.0314, 0.8848], ["O", 0.0618, 0.6757, 0.8829], ["Al", 0.5998, 0.362, 0.5668], ["O", 0.4827, 0.7619, 0.5463], ["O", 0.8171, 0.6357, 0.763], ["O", 0.8443, 0.6773, 0.9359], ["Al", 0.551, 0.5342, 0.6354], ["O", 0.5436, 0.519, 0.5771], ["O", 0.4488, 0.3096, 0.5435], ["O", 0.492, 0.5287, 0.4986], ["O", 0.4394, 0.0559, 0.6451], ["Al", 0.1966, 0.6366, 0.9186], ["Al", 0.7871, 0.8977, 0.8217], ["O", 0.6729, 0.9467, 0.6491], ["O", 0.9978, 0.7979, 0.6344], ["O", 0.2262, 0.8407, 0.5198], ["O", 0.0812, 0.0331, 0.7834], ["O", 0.0545, 0.7089, 0.7892], ["Al", 0.805, 0.1591, 0.8554], ["Al", 0.8335, 0.211, 0.9402], ["O", 0.5315, 0.2174, 0.6984], ["O", 0.8519, 0.046, 0.8203], ["O", 0.1838, 0.0227, 0.9592], ["Al", 0.1638, 0.0207, 0.8324], ["Al", 0.1348, 0.9124, 0.9233], ["O", 0.4537, 0.5232, 0.863], ["O", 0.6566, 0.4127, 0.8441], ["Al", 0.7799, 0.8157, 0.5315], ["O", 0.8552, 0.8924, 0.7655], ["O", 0.4336, 0.9329, 0.4853], ["O", 0.4413, 0.8102, 0.8766], ["O", 0.2046, 0.872, 0.8353], ["O", 0.825, 0.6952, 0.5728], ["Al", 0.6007, 0.5325, 0.8779], ["Al", 0.474, 0.151, 0.7438], ["O", 0.3192, 0.4229, 0.9815], ["Al", 0.1019, 0.5113, 0.5517], ["O", 0.9388, 0.0468, 0.6553], ["O", 0.2914, 0.7629, 0.6034], ["O", 0.4803, 0.7287, 0.8059], ["O", 0.2452, 0.1376, 0.5528], ["Hf", 0.4063, 0.4595, 0.9299], ["O", 0.867, 0.5358, 0.8595], ["O", 0.4731, 0.2783, 0.9459], ["Al", 0.1789, 0.3142, 0.6676], ["O", 0.3595, 0.9663, 0.5722], ["O", 0.6942, 0.1484, 0.9699], ["Al", 0.9653, 0.0359, 0.5588], ["Al", 0.5567, 0.6344, 0.5328], ["O", 0.2476, 0.223, 0.9108], ["Al", 0.3502, 0.7962, 0.8274], ["O", 0.2393, 0.9638, 0.6527], ["Al", 0.9036, 0.6678, 0.8821], ["O", 0.6063, 0.7731, 0.7199], ["O", 0.6889, 0.6962, 0.5039], ["O", 0.6748, 0.8139, 0.7959], ["O", 0.812, 0.0749, 0.5773], ["Al", 0.0776, 0.9316, 0.65], ["O", 0.0201, 0.6501, 0.7119], ["O", 0.3517, 0.6328, 0.942], ["O", 0.4794, 0.9677, 0.8114], ["O", 0.8087, 0.2871, 0.8926], ["O", 0.4576, 0.0588, 0.898], ["Hf", 0.1663, 0.7563, 0.7347], ["O", 0.4686, 0.8129, 0.6512], ["O", 0.6448, 0.4367, 0.6605], ["O", 0.475, 0.2464, 0.7887], ["Al", 0.5809, 0.0633, 0.6749], ["Al", 0.1437, 0.2477, 0.5398], ["O", 0.1974, 0.3832, 0.5609], ["O", 0.2406, 0.4972, 0.8943], ["O", 0.8506, 0.3409, 0.979], ["O", 0.2503, 0.6908, 0.6834], ["Al", 0.7569, 0.7678, 0.7457], ["O", 0.3656, 0.3948, 0.4523], ["O", 0.9875, 0.4413, 0.5855], ["O", 0.2095, 0.2906, 0.4915], ["O", 0.8567, 0.8469, 0.4777], ["Al", 0.9622, 0.6022, 0.7616], ["O", 0.6454, 0.157, 0.8456], ["Al", 0.2586, 0.5305, 0.692], ["O", 0.1559, 0.4728, 0.6512], ["Hf", 0.4978, 0.8578, 0.7603], ["O", 0.5483, 0.016, 0.7287], ["Al", 0.6949, 0.744, 0.9323], ["O", 1.0, 0.1978, 0.9511], ["O", 0.3805, 0.8691, 0.9795], ["O", 0.4073, 0.5533, 0.6567], ["O", 0.7108, 0.1612, 0.658], ["O", 0.5345, 0.0769, 0.5568], ["O", 0.6661, 0.9254, 0.5331], ["O", 0.0898, 0.9827, 0.5911], ["O", 0.994, 0.8651, 0.9411], ["O", 0.5832, 0.4932, 0.9316], ["Al", 0.6455, 0.7923, 0.6652], ["Al", 0.9655, 0.2989, 0.774], ["Al", 0.202, 0.9843, 0.5492], ["O", 0.2585, 0.1333, 0.8134], ["Al", 0.9285, 0.7084, 0.6737], ["O", 0.1127, 0.6186, 0.9677], ["O", 0.8455, 0.0757, 0.9047], ["O", 0.5428, 0.2762, 0.6112], ["Al", 0.8139, 0.3981, 0.8531], ["Al", 0.5816, 0.7846, 0.8451], ["O", 0.2316, 0.797, 0.9178], ["Hf", 0.8756, 0.3532, 0.5429], ["Al", 0.3961, 0.1912, 0.9091], ["Al", 0.7907, 0.0464, 0.6329], ["O", 0.8469, 0.3437, 0.4765], ["O", 0.0822, 0.6688, 0.5649], ["Al", 0.0031, 0.4566, 0.6405], ["O", 0.2739, 0.4038, 0.8089], ["O", 0.7524, 0.4484, 0.577], ["O", 0.0583, 0.0184, 0.5104], ["O", 0.6512, 0.6581, 0.6328], ["Al", 0.3373, 0.2642, 0.8197], ["O", 0.2632, 0.663, 0.8337], ["O", 0.4307, 0.2875, 0.8644], ["O", 0.2516, 0.3748, 0.7125], ["O", 0.2528, 0.5778, 0.5299], ["Al", 0.1262, 0.7332, 0.8365], ["Al", 0.966, 0.7611, 0.5815], ["O", 0.1178, 0.2701, 0.7708], ["Al", 0.184, 0.1343, 0.7562], ["O", 0.8681, 0.2865, 0.8173], ["Al", 0.3626, 0.6992, 0.6468], ["Al", 0.7756, 0.5815, 0.6075], ["O", 0.8949, 0.5707, 0.6455], ["O", 0.3263, 0.1136, 0.7306]]}, "definitions": "The barrier for holes is the channel's valence edge less the insulator's, and that for electrons is the insulator's conduction edge less the channel's. By our own rule, the glass's valence edge passes over one filled level for every 20 anions, which in oxides usually puts it 0.2 to 0.7 eV under the highest, and with nitrogen can put it further. Its conduction edge passes over up to as many empty levels that are spread over fewer than ten atoms.", "run_times": ["r²SCAN and HSE06 on the channel's crystal in our DFT code (8 atoms): 46 s on 16 vCPUs (Intel Xeon).", "melt, quench and vibrations of the glass with PET-MAD, 6 runs (120 atoms): 1,011 to 3,952 s each on 4 vCPUs (AMD EPYC, Intel Xeon).", "r²SCAN relaxation of the glass in our DFT code, 6 runs (120 atoms): 106 to 282 s each on 16 vCPUs (AMD EPYC, Intel Xeon).", "levels of the glass in our DFT code, once with HSE06 and twice with dielectric-dependent PBE0, 6 runs (120 atoms): 231 to 403 s each on 16 vCPUs (AMD EPYC, Intel Xeon).", "melt and quench of the insulator on the channel with PET-MAD, 10 runs (253 atoms): 1,034 to 4,592 s each on 16 vCPUs (AMD EPYC).", "r²SCAN relaxation of the stack in our DFT code, 10 runs (253 atoms): 225 to 399 s each on 16 vCPUs (AMD EPYC, Intel Xeon)."]}